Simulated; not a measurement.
{"formula": "LaCoRh2B", "space_group": "P4/mmm", "property": "orbital make-up of the electronic states", "method": {"name": "r²SCAN, with Löwdin's projections of the states", "program": "our DFT code", "known_error": "In our tests on 61 crystals, our DFT code and VASP agreed within 0.05 eV on a centre and 1 point on a share nine times in ten, but another choice of orbitals often changes a share by 10 to 60% of itself, and typically moves a centre by 0.1 eV, or by 0.3 for an early metal's d and 0.7 for a metal's p."}, "notes": ["Our DFT code projects the states on free atoms' orbitals, made orthogonal by Löwdin's method, and our own script averages over energy, so counts and shares are approximate.", "A shell's centre is the mean energy of the middle 80% of its filled states, over all its element's atoms, and its marks are the means around their 10% and 90% points. Its count includes its share of the bonds, so a formally empty shell has one too.", "Energies are from the Fermi level, and states are counted down to −12 eV, or −17 for La 5d and B 2p. A shell may have gaps between its marks, so its centre is a mean and needn't be a level. Weight in a distant band can pull a mark far out, and the centre too.", "Densities of states are of both spins, and are converged to about 5%, except beside narrow peaks and in dips. Those at the Fermi level are averaged over about 0.1 eV, so beside a steep edge they take in its tail.", "The rest of the states lies in shells that aren't named, such as most elements' outer s, or in no orbital, as between the atoms. Most metals' empty p shells aren't projected on, so their neighbours' counts and shares take in part of that weight.", "The d shell of La is wide enough to take in part of the neighbours' states, so its weight in the filled states and at the Fermi level can be too high.", "The f shell of La is empty in the free atom, so its count is mixed in from other states, and its weight in the filled states and at the Fermi level depends much on the projection.", "The remaining notes are on the crystal's structure and ground state.", "r²SCAN puts the magnetic metals Cr, Fe and Co too low in energy beside many of their compounds, so one that has been made can seem unstable, most of all where that element is among its competing phases.", "r²SCAN can give a metal moments that are too large, or that the real one lacks, and can choose the wrong order."], "caution": "The crystal's structure or ground state is in some doubt; see the notes after the results.", "structure": {"cell": {"a": 4.272, "c": 4.075}, "sites": [["La", "1a", 0, 0, 0], ["Co", "1c", 0.5, 0.5, 0], ["Rh", "2e", 0, 0.5, 0.5], ["B", "1d", 0.5, 0.5, 0.5]], "relaxed_in": "r²SCAN", "starting_structure": "a calculated one from the Alexandria database"}, "values": {"filled_shells": {"La 5d": {"electrons_per_atom": 2.2, "centre_eV": -3.0, "lower_mark_eV": -5.6, "upper_mark_eV": -1.1}, "La 4f": {"electrons_per_atom": 0.3, "centre_eV": -2.27, "lower_mark_eV": -4.2, "upper_mark_eV": -1.0}, "Co 3d": {"electrons_per_atom": 7.8, "centre_eV": -1.99, "lower_mark_eV": -3.8, "upper_mark_eV": -0.7}, "Rh 4d": {"electrons_per_atom": 8.2, "centre_eV": -2.82, "lower_mark_eV": -5.0, "upper_mark_eV": -1.3}, "B 2p": {"electrons_per_atom": 2.5, "centre_eV": -4.28, "lower_mark_eV": -5.9, "upper_mark_eV": -1.5}}, "states_at_the_fermi_level_per_eV_per_atom": 0.28, "mean_states_per_eV_per_atom_in_ranges_from_the_fermi_level": {"−1.5 to 0 eV": 0.78, "−0.3 to 0 eV": 0.35, "0 to 0.3 eV": 0.35, "0 to 1.5 eV": 0.53}, "shares_at_the_fermi_level_percent": {"Co 3d": 42, "Rh 4d": 35, "B 2p": 6, "La 5d": 6, "La 4f": 1, "the rest": 10}, "states_at_the_fermi_level_per_eV_per_atom_of_its_element": {"La 5d": 0.083, "La 4f": 0.012, "Co 3d": 0.6, "Rh 4d": 0.25, "B 2p": 0.084}}, "ground_state": {"method": "r²SCAN", "program": "our DFT code", "energy_above_hull_meV_per_atom": 118, "magnetic_order": "ferromagnetic", "kind_of_order_is_decided_in_this_method": false}, "notes_on_the_results": {"notes": ["Within 1.5 eV of the Fermi level the density of states, per eV and atom and averaged over about 0.1 eV, is highest (1.43) at −1.25 eV. Within 1.5 eV of the Fermi level it is lowest (0.28) at the Fermi level.", "The remaining notes are on the crystal's structure and ground state.", "The magnetic order is undecided, since the lowest states are too close to rank with confidence."]}, "run_times": {"this_property": ["Our DFT code, r²SCAN single point with density of states (5 atoms, 576 k-points, 3,600-point k-mesh for the density of states, spin-polarised): 38 s on 16 vCPUs (Intel Xeon)."]}}